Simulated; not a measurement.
{"formula": "MnAlTe4", "space_group": "P2/m", "property": "altermagnetism and spin splitting", "method": {"name": "r²SCAN+rVV10", "program": "dft", "known_error": "Its classing of a given order agreed with a second analysis for all 137 antiferromagnets in our tests, so it is as sure as the calculated order and structure."}, "notes": ["These values belong to the calculated collinear order, which may well not be the real one, and another order would have others.", "The values leave out spin–orbit coupling.", "The remaining notes are on the crystal's structure and ground state.", "r²SCAN+rVV10 can give a metal moments that are too large, or that the real one lacks, and can choose the wrong order."], "caution": "The crystal's structure or ground state is in some doubt; see the notes after the results.", "values": {"is_altermagnet": false, "largest_spin_moment_within_a_sphere_μB": 3.5}, "structure": {"cell": {"a": 6.018, "b": 3.909, "c": 6.833, "beta": 90.7}, "sites": [["Mn", "1a", 0, 0, 0], ["Al", "1f", 0, 0.5, 0.5], ["Te", "2m", 0.2589, 0, 0.678], ["Te", "2n", 0.25, 0.5, 0.1633]], "relaxed_in": "r²SCAN+rVV10", "starting_structure": "a calculated one from the Alexandria database"}, "ground_state": {"method": "r²SCAN+rVV10", "program": "dft", "energy_above_hull_meV_per_atom": 74, "magnetic_order": "antiferromagnetic", "kind_of_order_is_decided_in_this_method": false}, "notes_on_the_results": {"notes": ["In the calculated order, spins are parallel out to 6.02 Å, and opposed in half of the Mn–Mn pairs at 6.83 Å and in none at 7.18 Å. The real crystal's pattern can be another.", "It isn't an altermagnet, since a translation takes one spin's atoms to the other's, which makes the two spins' bands the same at every k-point. None of the orders that were searched is one.", "The remaining notes are on the crystal's structure and ground state.", "The magnetic order is undecided, since the lowest states are too close to rank with confidence.", "In its magnetic order, a distortion shifts atoms by up to 0.03 Å, which is averaged out in the structure that is given."]}}